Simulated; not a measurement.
{"formula": "HfTi3N4", "space_group": "Cmmm", "property": "surface energy and work function", "of": {"face": "(0 1 0)", "terminations": ["Ti2N2, with HfTiN2 at 2.16 Å beneath it as cut", "HfTiN2, with Ti2N2 at 2.16 Å beneath it as cut"]}, "method": {"name": "r²SCAN on a slab", "program": "dft", "known_error": "In our r²SCAN tests, work functions were 0.2 eV too low on average and up to 0.7 (37 faces of 16 crystals), and five elements' mean surface energies within 21% of measurement; compounds' are untested."}, "notes": ["The surface stress is rough: in our test on one face of a metal, it went from 0.8 to 1.9 N/m with the mesh and the thickness.", "The cut breaks 21.4 Hf–Ti (3.05 Å), 21.4 Ti–Ti (3.05 Å), 16.1 Ti–N (2.13 to 2.16 Å) and 5.4 Hf–N (2.19 Å) bonds per nm², for the two new faces together.", "The slab's two sides differ, so its energy and stress are their means, and any pair of numbers is in the order of the terminations.", "The slab is bare and stoichiometric. A learned potential (PET-OMat) chose its cut and starting positions, from which r²SCAN relaxed it, with its middle held. A reconstruction may have been missed, and no other thickness was tried.", "The values leave out spin–orbit coupling."], "values": {"mean_surface_energy_J_per_m2": 1.53, "work_function_eV": [2.78, 2.37], "mean_tensile_surface_stress_averaged_over_directions_N_per_m": 3.8, "outer_atoms_move_out_from_slab_middle_A": [{"N": 0.03, "Ti": -0.14}, {"Hf": -0.07, "Ti": -0.17, "N": 0.05}]}, "structure": {"cell": {"a": 6.098, "b": 8.631, "c": 3.06}, "sites": [["Hf", "2a", 0, 0, 0], ["Ti", "2b", 0.5, 0, 0], ["Ti", "4f", 0.25, 0.25, 0.5], ["N", "4h", 0.2571, 0, 0.5], ["N", "4i", 0, 0.2537, 0]], "relaxed_in": "r²SCAN", "starting_structure": "a calculated one from the Alexandria database", "slab": {"atoms": 24, "thickness_A": 12.9, "surface_cell": {"a": 3.06, "b": 6.1, "gamma": 90.0}}}, "ground_state": {"method": "r²SCAN", "program": "dft", "energy_above_hull_meV_per_atom": 31, "magnetic_order": "none"}, "run_times": {"this_property": ["The learned potential PET-OMat, first guess at the structure, which DFT may not use (8 atoms): 11 s on 4 vCPUs (AMD EPYC).", "The learned potential PET-OMat, screening and relaxations of candidate slabs, 3 runs (at most 112 atoms): from 22 s (1 face) to 2.2 min (13 faces) on 16 vCPUs (AMD EPYC), summing to 3.3 min.", "r²SCAN relaxation in a fixed cell (40 atoms, 36 k-points, cell with vacuum, 6 steps): 4 s on one H100 GPU.", "r²SCAN relaxation in a fixed cell, 3 runs (cell with vacuum): from 23 s (24 atoms, 72 k-points, 5 steps) to 97 s (48 atoms, 42 k-points, 6 steps) on 16 vCPUs (AMD EPYC), summing to 3.5 min.", "r²SCAN single point (40 atoms, 81 k-points, cell with vacuum): 3 s on one H100 GPU.", "r²SCAN single point, 2 runs (8 atoms): 44 s (2,592 k-points) and 47 s (2,511 k-points) on 4 vCPUs.", "r²SCAN single point, 5 runs: from 20 s (24 atoms, 162 k-points, cell with vacuum) to 3.8 min (48 atoms, 99 k-points, cell with vacuum) on 16 vCPUs (AMD EPYC), summing to 6.6 min.", "Together these used 3.7 vCPU-hours and 7 s of an H100.", "These runs were for 4 cuts of its faces together."]}}